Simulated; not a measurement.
{"material": "amorphous Ge₃₉Si₁₁S₅₀", "nominal_atomic_percent": {"Ge": 39.0, "S": 50.0, "Si": 11.0}, "how_its_cells_were_made": "A learned potential (a NEP) cooled 6 melts of about 100 atoms (starting temperature 1200 K) at 0.7 K/ps, under 0.3 GPa, and another, PET-MAD, annealed them. VASP, in r²SCAN+rVV10 without spin, then relaxed each glass's atoms and volume at 0 K. The melts were cooled under a load, which was chosen to bring six trial glasses near their measured densities. So fast a quench leaves more disorder than a real glass has, and the composition may really crystallise or unmix.", "cell": "Number 6 of 6. One cell's values scatter about the glass's.", "atoms_in_the_cell": {"Ge": 39, "S": 50, "Si": 11}, "structure": {"method": "A learned potential's quench, last relaxed in r²SCAN+rVV10 by our DFT code.", "cubic_cell_side_angstrom": 13.525, "positions_angstrom": {"Ge": [[0.17, 6.26, 9.11], [0.42, 3.29, 7.02], [10.88, 8.93, 9.77], [0.46, 12.19, 4.2], [12.26, 7.97, 7.92], [2.33, 3.34, 10.94], [9.3, 6.82, 4.62], [10.39, 13.18, 9.55], [8.24, 4.8, 7.09], [0.56, 9.29, 12.46], [12.73, 11.42, 12.75], [13.27, 7.23, 11.34], [11.79, 11.22, 10.42], [8.96, 12.02, 5.57], [8.66, 1.48, 9.23], [4.21, 6.03, 7.06], [13.45, 12.32, 8.86], [2.98, 1.4, 9.4], [12.23, 12.14, 2.18], [6.16, 3.34, 6.34], [0.99, 12.67, 6.66], [6.5, 0.42, 0.64], [1.92, 8.99, 5.9], [1.94, 1.36, 7.17], [1.18, 13.15, 12.52], [10.97, 0.02, 5.37], [2.07, 5.0, 6.23], [2.7, 1.78, 12.9], [6.51, 1.26, 7.76], [12.59, 4.02, 9.0], [8.22, 11.42, 0.77], [4.13, 12.11, 12.74], [8.74, 10.81, 3.32], [10.12, 3.62, 9.52], [6.8, 12.61, 6.54], [2.72, 6.8, 8.98], [12.79, 1.37, 12.53], [12.01, 10.25, 5.38], [5.67, 11.19, 10.63]], "S": [[5.7, 4.11, 13.49], [0.19, 9.61, 7.48], [9.78, 11.37, 7.69], [3.03, 11.65, 6.67], [3.57, 6.36, 11.05], [8.28, 5.99, 1.55], [1.8, 12.94, 10.27], [0.56, 9.84, 4.13], [10.48, 0.15, 2.84], [0.27, 5.62, 12.81], [8.61, 9.22, 0.18], [5.53, 7.64, 1.1], [12.79, 5.65, 2.58], [5.64, 12.25, 4.64], [12.11, 0.6, 8.45], [12.83, 2.61, 5.14], [2.15, 4.03, 4.18], [0.76, 6.74, 5.4], [7.68, 1.81, 11.25], [2.68, 2.82, 1.36], [2.28, 6.78, 2.03], [10.71, 0.53, 12.12], [2.8, 9.27, 12.94], [11.17, 8.11, 5.91], [7.76, 8.76, 3.6], [0.04, 2.73, 10.71], [5.74, 11.59, 0.87], [11.05, 7.57, 11.53], [5.65, 1.44, 2.54], [10.99, 10.27, 3.0], [8.69, 8.6, 9.31], [8.76, 5.35, 9.23], [8.89, 2.51, 0.82], [2.68, 9.07, 9.41], [10.54, 4.96, 6.4], [5.03, 0.43, 9.24], [10.43, 4.01, 11.75], [7.58, 6.73, 6.11], [10.14, 3.65, 3.33], [2.5, 12.72, 3.29], [5.17, 4.77, 3.08], [5.78, 8.98, 11.17], [9.51, 1.69, 6.07], [12.56, 2.45, 1.03], [13.1, 8.68, 0.89], [7.94, 11.7, 10.76], [3.69, 1.44, 5.73], [4.92, 4.12, 8.15], [6.27, 10.77, 7.98], [4.74, 0.89, 12.51]], "Si": [[7.59, 8.02, 1.56], [10.8, 3.18, 5.31], [1.16, 5.76, 3.51], [3.71, 8.48, 11.17], [3.67, 12.92, 5.07], [9.43, 2.27, 12.32], [8.19, 10.59, 8.94], [0.34, 6.73, 1.1], [6.17, 5.62, 1.4], [10.66, 2.13, 1.95], [4.79, 3.18, 1.7]]}}, "density": {"method": "The volume that VASP's r²SCAN+rVV10 gave after the learned potential's quench.", "known_error": "It was about 4% under the measured density in 32 chalcogenide glasses and films.", "g_per_cm3": 3.18}, "thermal_conductivity": {"method": "Calculated by the harmonic theory of Allen and Feldman, in r²SCAN+rVV10 without spin, by our plane-wave PAW DFT code. That relaxed the cell's atoms again at its volume, to 0.003 eV/Å, and found its force constants by perturbation theory, at 300 eV and Γ. They were interpolated to 4×4×4 wavevectors, with the long-ranged forces of the Born charges. A mode's diffusivity sums its couplings to the others by the heat flux, and we gave that sum's delta function a Gaussian's standard deviation of 0.63 meV, which is four spacings of the lower half of the modes. The modes have Bose–Einstein statistics, and the structure is frozen at every temperature. Anharmonicity, the long free paths of sound waves, any electrons' heat and a film's interfaces are left out.", "known_error": "It usually reads low, and it failed its check on changes. For about 35 chalcogenide glasses and films at room temperature, it gave a median of about 0.75 of the measured value, and 0.6 to 1.15 for eight in ten. Most bulk selenides read about 0.7, as did Ge₂Sb₂Te₅, the best-measured film, while one laboratory's films and two Te-rich glasses mostly read high. It followed the changes among bulk Ge–Ga–Se glasses, but among like tellurides it did worse than assuming none. Other temperatures are unchecked, and many such glasses soften or crystallise below 600 K.", "at_300_k_w_per_m_k": 0.245, "along_x_y_and_z_at_300_k_w_per_m_k": [0.236, 0.262, 0.238], "by_temperature_w_per_m_k": {"100 K": 0.201, "150 K": 0.224, "200 K": 0.235, "250 K": 0.241, "300 K": 0.245, "400 K": 0.249, "500 K": 0.251, "600 K": 0.252}}, "dielectric_response": {"method": "Perturbation theory in r²SCAN+rVV10 by our DFT code, on one shifted k-point, with the ions' part from the harmonic modes at Γ. One soft mode can dominate that part in a cell.", "known_error": "These weren't checked against measurements, and defect levels in a quenched cell's gap can inflate them. In 99 chalcogenide cells the electronic constant was a median 6% above that of a method in VASP, and the static one 9%. In this cell, the program warned that the k-points may be too few for this response.", "electronic_dielectric_constant": 9.05, "static_dielectric_constant": 14.8, "mean_born_charges_e": {"Ge": 1.53, "S": -1.83, "Si": 2.89}}, "run_times": ["r²SCAN+rVV10 relaxation, perturbation theory with a field and Allen–Feldman sums in our DFT code (100 atoms): 545 s on 16 vCPUs (AMD EPYC)."]}